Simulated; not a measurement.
{"formula": "Sr2Al6O11", "space_group": "Pnnm", "property": "spin–orbit splittings at the band edges", "method": {"name": "r²SCAN with spin–orbit coupling", "program": "dft", "known_error": "In our tests on 11 semiconductors with no atom heavier than tellurium, r²SCAN's split-off energies were typically 5% under the measured ones (in Carrier and Wei, arXiv:cond-mat/0403409), while its gaps are usually too narrow, and its spin splittings have had only one test against measurement (Sakano et al., arXiv:1205.3005)."}, "notes": ["The bands, and so the gap, were made self-consistent with spin–orbit coupling, with no atom moved.", "The crystal has an inversion, which with time reversal keeps every level twofold, so no band's spins are split.", "Coordinates of k are in the reciprocal axes of the conventional cell.", "The remaining notes are on the crystal's structure and ground state.", "The gap in r²SCAN is typically 20 to 30% too narrow, by our tests."], "values": {"r²SCAN_gap_without_the_coupling_eV": 4.93, "r²SCAN_gap_with_the_coupling_eV": 4.93, "valence_top_at": "near k = (0, 0, 0.46)", "conduction_bottom_at": "Γ", "valence_spin_splitting_meV": 0, "valence_spin_splitting_coefficient_α_eV_Å": 0, "conduction_spin_splitting_meV": 0, "conduction_spin_splitting_coefficient_α_eV_Å": 0}, "structure": {"cell": {"a": 4.883, "b": 21.936, "c": 8.404}, "sites": [["Sr", "4g", 0.0394, 0.1545, 0], ["Sr", "4g", 0.3815, 0.6386, 0], ["Al", "2a", 0, 0, 0], ["Al", "2c", 0, 0.5, 0], ["Al", "4e", 0, 0, 0.3331], ["Al", "8h", 0.0086, 0.4256, 0.321], ["Al", "8h", 0.119, 0.286, 0.2054], ["O", "4g", 0.062, 0.2965, 0], ["O", "4g", 0.3294, 0.4551, 0], ["O", "4g", 0.3269, 0.0558, 0], ["O", "8h", 0.0035, 0.6537, 0.3186], ["O", "8h", 0.0248, 0.7843, 0.2629], ["O", "8h", 0.1503, 0.9513, 0.163], ["O", "8h", 0.1772, 0.5481, 0.1583]], "relaxed_in": "r²SCAN", "starting_structure": "a measured one from the Crystallography Open Database"}, "ground_state": {"method": "r²SCAN", "program": "dft", "energy_above_hull_meV_per_atom": 0, "magnetic_order": "none"}, "notes_on_the_results": {"notes": ["Without the coupling, neither edge is a threefold level that lies clear of the other bands, so no split-off energy is given."]}, "run_times": {"this_property": ["r²SCAN+SOC single point with band energies (76 atoms, 12 k-points, with a search for the band edges over many further k-points): 87 min on 16 vCPUs (AMD EPYC)."]}}